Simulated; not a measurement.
{"formula": "CsFeCl4", "space_group": "Pnma", "property": "altermagnetism and spin splitting", "method": {"name": "r²SCAN+U+rVV10 (U = 2.5 eV on Fe)", "program": "dft", "known_error": "Its classing of a given order agreed with a second analysis for all 137 antiferromagnets in our tests, so it is as sure as the calculated order and structure."}, "notes": ["These values belong to the calculated collinear order, which may well not be the real one, and another order would have others.", "In the calculated order, spins are opposed in all of the Fe–Fe pairs at 5.28 Å and in none at 5.92 Å. The real crystal's pattern can be another.", "The remaining notes are on the crystal's structure and ground state.", "In our tests on five chlorides and bromides, the gap in r²SCAN with a U was up to 1.5 eV too narrow.", "r²SCAN+U+rVV10 can choose the wrong magnetic order, or give one to a crystal that really has none."], "values": {"is_altermagnet": false, "largest_spin_moment_within_a_sphere_μB": 3.9, "best_other_order_less_best_altermagnet_meV_per_magnetic_atom": -0.7}, "structure": {"cell": {"a": 11.643, "b": 7.02, "c": 9.254}, "sites": [["Cs", "4c", 0.1796, 0.25, 0.173], ["Fe", "4c", 0.0726, 0.25, 0.6926], ["Cl", "4c", 0.2281, 0.25, 0.5567], ["Cl", "4c", 0.4111, 0.25, 0.9311], ["Cl", "8d", 0.0824, -0.0013, 0.8353]], "relaxed_in": "r²SCAN+U+rVV10 (U = 2.5 eV on Fe)", "starting_structure": "a measured one from the Crystallography Open Database"}, "ground_state": {"method": "r²SCAN+U+rVV10", "program": "dft", "energy_above_hull_meV_per_atom": 9, "magnetic_order": "antiferromagnetic"}, "notes_on_the_results": {"notes": ["It isn't an altermagnet, since an inversion takes one spin's atoms to the other's, which makes the two spins' bands the same at every k-point. Of the orders that were searched, the best altermagnet lies 0.7 meV per Fe higher. That compares the best order of each sort on the structure and k-points of the search's rougher runs, and so leaves out what each gains by relaxing."]}}